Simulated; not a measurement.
{"formula": "RbCa2PuCl8", "space_group": "P2/m", "property": "magnetic ground state among collinear orders", "method": {"name": "r²SCAN+U (U = 1 eV on Pu)", "program": "dft", "known_error": "Our tests don't give its error for the magnetic order of a compound of Np or Pu, and it can choose the wrong order, or give one to a crystal that really has none."}, "notes": ["The moments are spins alone, and a site's is that within a sphere whose radius is about 0.4 of its atom's shortest bond.", "The values with spin–orbit coupling rest on a further run, with no atom moved and the spins started along c. All the others leave it out. A small change in an actinide's spin doesn't show that the coupling matters little.", "The moments on plutonium are the spins alone, without the orbital moment, which opposes the spin and is usually as large or larger. The real moments on plutonium, and their order, may be quite different, or they may vanish. With five 5f electrons plutonium's real moment is about 1 μB at most, and with six it is zero, so a larger spin here doesn't mean a larger real moment.", "With spin–orbit coupling a gap in r²SCAN+U is usually too narrow, so it needn't be nearer the real one than the gap without."], "caution": "Some of these results are doubtful; see the notes after them.", "values": {"magnetic_order": "ferromagnetic", "kind_of_order_is_decided_in_this_method": false, "net_moment_μB_per_formula_unit": 5.0, "magnetisation_T": 0.16, "site_moments_μB": {"Pu": 4.72}, "with_spin_orbit": {"sizes_of_spin_moments_μB": {"Pu": 4.56}, "net_spin_moment_μB_per_formula_unit": 4.86}, "without_it_on_the_same_k_points": {"sizes_of_spin_moments_μB": {"Pu": 4.72}, "net_spin_moment_μB_per_formula_unit": 5.0}, "list_of_orders": [{"order": "spins opposed in all of the Pu–Pu pairs at 6.49 Å, all at 6.64 Å and none at 8.69 Å", "energy_meV_per_magnetic_atom": -1.5}, {"order": "spins opposed in none of the Pu–Pu pairs at 6.49 Å, all at 6.64 Å and none at 8.69 Å", "energy_meV_per_magnetic_atom": -1.5}, {"order": "spins opposed in none of the Pu–Pu pairs at 6.49 Å, all at 6.64 Å and all at 8.69 Å", "energy_meV_per_magnetic_atom": -1.5}, {"order": "spins opposed in all of the Pu–Pu pairs at 6.49 Å, none at 6.64 Å and none at 8.69 Å", "energy_meV_per_magnetic_atom": -1.4}, {"order": "parallel spins", "energy_meV_per_magnetic_atom": 0}]}, "structure": {"cell": {"a": 6.49, "b": 8.687, "c": 6.636, "beta": 90.59}, "sites": [["Rb", "1a", 0, 0, 0], ["Ca", "2l", 0.5, 0.246, 0.5], ["Pu", "1b", 0, 0.5, 0], ["Cl", "2m", 0.2744, 0, 0.6194], ["Cl", "2n", 0.2671, 0.5, 0.6654], ["Cl", "4o", 0.2536, 0.2857, 0.1654]], "relaxed_in": "r²SCAN+U (U = 1 eV on Pu)", "starting_structure": "a calculated one from the Alexandria database"}, "ground_state": {"method": "r²SCAN+U", "program": "dft", "energy_above_hull_meV_per_atom": 62}, "notes_on_the_results": {"notes": ["By their coarse meshes of k-points, the list's energies can be several meV off.", "The magnetic order is undecided, since the lowest states are too close to rank with confidence. One of them has opposed spins and no net moment, and the values are for another.", "This is the lowest state found from eight collinear starts. The list's distances and energies, per Pu, are from rougher runs with fewer k-points, on the structure relaxed from parallel spins. With the full k-points, and relaxed only where that promised a gain, the best other state lies within 0.1 meV per Pu of it. The list leaves out further states, from −1.4 up.", "The electrons with a U may settle in several states, and this is the lowest that a search found in this cell."]}}